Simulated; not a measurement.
{"formula": "TbBS3", "space_group": "Pna2_1", "property": "band gap", "method": {"name": "HSE06, without phonons or spin–orbit coupling", "program": "our DFT code", "known_error": "In our tests on six semiconductors with 4f electrons in the core, HSE06's gap was narrower than the measured one, mostly an edge of absorption, by 0.35 eV on average and by up to 0.6."}, "notes": ["HSE06's band edges were sought on its k-mesh, at points where the ground state's bands lie at or near their edges, and where its own levels pointed to a narrower gap. So a place that symmetry doesn't fix is usually taken from those bands, and is only rough.", "Real 4f levels can lie within the gap, and absorb light below it.", "Coordinates of k are in the reciprocal axes of the conventional cell.", "The remaining notes are on the crystal's structure and ground state.", "Tb is calculated as trivalent, with its 4f electrons held in the core, so their moment and levels are left out. Its PAW file is pslibrary's, regenerated with an added f projector that was set by agreement with VASP."], "structure": {"cell": {"a": 7.192, "b": 6.145, "c": 8.729}, "sites": [["Tb", "4a", 0.1213, 0.0535, 0], ["B", "4a", 0.1419, 0.6022, 0.1679], ["S", "4a", 0.0088, 0.373, 0.5041], ["S", "4a", 0.1746, 0.8274, 0.3014], ["S", "4a", 0.2079, 0.8656, 0.6955]], "relaxed_in": "r²SCAN", "starting_structure": "a measured one from the Crystallography Open Database"}, "values": {"band_gap_eV": 3.3, "gap_type": "indirect", "valence_top_at": "zone-boundary point k = (0, 0.5, 0.5)", "conduction_bottom_at": "near k = (0.28, 0.31, 0.04)", "least_direct_gap_eV": 3.37, "least_direct_gap_at": "near k = (0.35, 0.48, 0.28)"}, "ground_state": {"method": "r²SCAN", "program": "our DFT code", "energy_above_hull_meV_per_atom": 15, "band_gap_eV": 2.68, "magnetic_order_without_4f_moments": "none"}, "run_times": {"this_property": ["Our DFT code, HSE06 single point with band energies (20 atoms, 36 k-points, bands at 8 k-points): 5.8 min on 16 vCPUs (AMD EPYC)."]}}